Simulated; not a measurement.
{"formula": "WMo2Se2S4", "space_group": "P-6m2", "property": "band gap under pressure", "method": {"name": "r²SCAN+rVV10, from cells of slightly less and more volume with the shape and atoms relaxed, at 0 K", "program": "dft", "known_error": "In our tests of r²SCAN on nine mostly stiff crystals without moments, the gap's dE/d ln V was on average 1.0 eV from the measured one and its dE/dP 7 meV per GPa, though a soft crystal's error per GPa can be many times that."}, "notes": ["Its molecules, chains or layers are only weakly bound to one another, so the modulus, and any slope per GPa, is rough.", "The slopes leave out spin–orbit coupling, which can change them.", "The remaining notes are on the crystal's structure and ground state.", "With spin–orbit coupling a gap in r²SCAN+rVV10 is usually too narrow, so it needn't be nearer the real one than the gap without."], "caution": "Some of these results are doubtful; see the notes after them.", "structure": {"cell": {"a": 3.214, "c": 19.597}, "sites": [["W", "1a", 0, 0, 0], ["Mo", "2h", "1/3", "2/3", 0.327], ["Se", "2h", "1/3", "2/3", 0.0866], ["S", "2g", 0, 0, 0.2483], ["S", "2g", 0, 0, 0.4057]], "relaxed_in": "r²SCAN+rVV10", "starting_structure": "a calculated one from the Alexandria database"}, "values": {"gap_slope_with_pressure_meV_per_GPa": null, "gap_slope_with_log_volume_eV": null, "least_direct_gap_slope_with_log_volume_eV": -1.84, "hydrostatic_bulk_modulus_GPa": 35.7}, "ground_state": {"method": "r²SCAN+rVV10", "program": "dft", "energy_above_hull_meV_per_atom": 41, "band_gap_eV": 0.76, "band_gap_with_spin_orbit_eV": 0.53, "magnetic_order": "none"}, "notes_on_the_results": {"notes": ["With 2% less and more volume (steps of 0.02 in ln V), and the shape and atoms relaxed, the pressure changes by +0.82 and −0.60 GPa, which is a bulk modulus of 35.7 GPa. Each 1% of volume changes a by 0.10% and c by 0.80%.", "The r²SCAN+rVV10 gap changes by −2 meV when squeezed and by −36 meV when stretched. Those make no single slope, as the top of the valence bands moves to another k-point when squeezed. The squeezed side alone gives a dE/d ln V of 0.10 eV and the stretched side −1.81, and neither counts as a result.", "The least direct gap changes by +37 meV when squeezed and by −36 meV when stretched, so its dE/d ln V is −1.84 eV and its dE/dP is 51.6 meV per GPa.", "Its elastic constants didn't settle whether the structure is mechanically stable, and these results are for it with its symmetry kept.", "The remaining notes are on the crystal's structure and ground state.", "Another structure of this formula, one from the Materials Project in space group P3m1, lies 6 meV per atom below the crystal.", "At its size, the gap in r²SCAN+rVV10 is typically 20 to 40% too narrow, by our tests, and can be under half the real one."]}, "run_times": {"this_property": ["r²SCAN+rVV10 relaxation in a fixed cell, 5 runs (9 atoms, 288 k-points): from 4 s (1 step) to 41 s (6 steps) on 16 vCPUs, summing to 84 s.", "r²SCAN+rVV10 single point with band energies, 3 runs (9 atoms, 200 k-points, bands at 32 k-points): 26 s each on 4 vCPUs (Intel Xeon), summing to 78 s.", "Together these used 28 vCPU-minutes."]}}